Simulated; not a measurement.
{"material": "amorphous Sb₂₉As₂₁Se₃₂Te₁₈", "family": "selector and phase-change alloys", "design": {"base": "Se", "second": "Te", "second_percent": 18, "third": "Sb", "third_percent": 29, "fourth": "As", "fourth_percent": 21}, "nominal_atomic_percent": {"As": 21.0, "Sb": 29.0, "Se": 32.0, "Te": 18.0}, "method": "One cell of this glass, which learned potentials quenched from the melt and DFT then relaxed. One cell's values scatter about the glass's. The melts were cooled under a load, which was chosen to bring six trial glasses near their measured densities. So fast a quench leaves more disorder than a real glass has, and the composition may really crystallise or unmix. VASP then calculated the cells in r²SCAN+rVV10 at one k-point, without spin. A cell counts as relaxed if no force is over 0.15 eV/Å. A learned potential proposes how the ions follow a strain or a field, and directions in which it slides are pinned. That can leave one cell's modulus a fifth too high. The moduli are Voigt's averages, an upper bound. Neighbours are counted within 0.4 Å of the sum of their covalent radii but not across four-membered rings, and their means are over the atoms. The mean bond length averages each kind of bond's median. The formation energy is from the elements' crystals and molecules, whose runs had their own cutoff and k-meshes, with no correction. The electrons' responses are plain r²SCAN's. The spectrum is of independent electrons on a finer mesh, with the empty bands raised by HSE06's shift. Tauc's line is fitted where α is 100,000 to 400,000 per cm. The index is at 1550 nm, from that spectrum alone. The index leaves out the defects' absorption, below the Tauc gap or under 0.25 eV in r²SCAN. A nearly gapless cell's index can be a fifth from the others'.", "check_against_measurements": {"summary": "Against measurements on chalcogenide films and glasses, this method's mean error, and its root-mean-square error in a change, were: density 3% low and 4% (32 cases, and 1 with no value); Young's modulus 14% low and 20% (32 cases); index 7% high and 11% (18 cases); dielectric constant κ 4% high and 24% (8 cases, and 2 with no value); Tauc gap 22% low and 29% (27 cases). Over amorphous materials of all sorts, they were 1% high and 2% for 50 bond lengths, and 1% high and 13% for 53 coordination numbers. Between like materials the Tauc gap did no better than predicting no change. There were too few cases to judge dielectric constant κ. No formation energy or thermal conductivity was compared.", "properties": {"density": {"bar": "met", "least_change_taken_as_resolved": "10%"}, "Young's modulus": {"bar": "missed, with an error in a change of 20%, against a bar of 13% and 44% for predicting no change", "least_change_taken_as_resolved": "22%"}, "refractive index": {"bar": "missed, with an error in a change of 11%, against a bar of 3.5% and 22% for predicting no change", "least_change_taken_as_resolved": "13%"}, "mean bond length": {"bar": "missed, with an error in a change of 2.7% among films, against a bar of 2% and 22% for predicting no change", "least_change_taken_as_resolved": "4%"}, "mean coordination number": {"bar": "missed, with an error in a change of 13% (15% among films), against a bar of 10% and 69% for predicting no change", "least_change_taken_as_resolved": "17%"}}, "failed": {"Tauc gap, between like materials": "an error in a change of 29%, against a bar of 9% and 24% for predicting no change"}}, "atoms_in_the_cell": {"As": 21, "Sb": 29, "Se": 32, "Te": 18}, "density_g_per_cm3": 5.257, "youngs_modulus_gpa": 20.604, "mean_coordination": 2.6, "mean_bond_length_angstrom": 2.669, "formation_energy_ev_per_atom": -0.042, "static_dielectric_constant": 24.629, "refractive_index": 3.798, "tauc_gap_ev": 1.025, "bulk_modulus_gpa": 16.576, "shear_modulus_gpa": 7.969, "electronic_dielectric_constant": 12.615, "hse06_gap_between_levels_at_gamma_ev": 1.193, "failures": [], "structure_from_the_learned_potential": {"cubic_cell_side_angstrom": 14.501, "positions_angstrom": {"As": [[13.708, 6.069, 11.693], [5.485, 2.645, 13.521], [2.55, 0.865, 7.2], [11.571, 5.199, 12.668], [2.274, 12.901, 7.541], [9.92, 12.299, 12.093], [9.743, 8.755, 7.246], [7.162, 11.873, 14.376], [8.025, 6.102, 9.554], [7.213, 9.95, 1.363], [5.591, 1.394, 2.28], [9.587, 9.651, 9.523], [6.317, 0.311, 13.873], [6.907, 11.564, 3.236], [7.671, 7.351, 7.418], [4.558, 3.381, 1.209], [14.013, 4.095, 3.942], [0.936, 1.206, 9.028], [4.766, 9.668, 1.156], [10.541, 4.406, 7.293], [2.371, 3.983, 6.64]], "Sb": [[13.265, 2.429, 7.935], [13.419, 12.521, 2.786], [3.054, 3.727, 4.07], [10.198, 10.656, 3.447], [13.057, 8.581, 0.059], [0.943, 0.906, 4.99], [9.721, 12.802, 0.21], [6.001, 6.771, 12.157], [1.726, 14.449, 0.925], [2.255, 4.385, 10.005], [3.553, 6.363, 6.964], [3.209, 1.97, 12.221], [2.497, 8.079, 12.913], [8.926, 0.634, 3.664], [6.643, 11.669, 7.993], [3.445, 10.044, 9.804], [7.153, 10.546, 11.974], [14.06, 8.834, 9.444], [14.364, 4.776, 6.516], [7.927, 0.733, 7.714], [2.795, 10.614, 4.103], [12.642, 0.471, 13.563], [13.332, 7.805, 3.343], [9.781, 0.264, 10.98], [6.487, 3.76, 6.225], [10.213, 7.257, 10.6], [6.651, 9.428, 4.836], [9.947, 3.188, 0.927], [12.543, 11.919, 11.682]], "Se": [[5.354, 4.927, 8.299], [1.048, 10.413, 10.962], [7.467, 2.78, 2.878], [3.89, 12.603, 9.352], [9.561, 13.438, 8.69], [10.864, 10.417, 0.944], [2.067, 6.835, 9.197], [12.282, 9.765, 4.723], [11.023, 1.91, 2.89], [3.375, 4.974, 12.214], [4.861, 10.402, 6.443], [1.06, 5.721, 3.069], [13.787, 0.487, 2.002], [8.652, 10.792, 6.4], [0.285, 13.404, 8.803], [4.434, 8.598, 3.303], [14.371, 3.891, 11.007], [8.056, 8.256, 12.962], [12.485, 0.55, 10.938], [9.043, 3.93, 9.091], [4.477, 10.385, 12.261], [3.955, 14.165, 13.469], [6.583, 13.659, 6.194], [11.152, 6.638, 14.497], [9.619, 1.591, 5.957], [12.252, 9.269, 12.199], [9.156, 1.29, 13.9], [0.625, 14.321, 13.067], [0.725, 12.772, 4.673], [13.028, 0.894, 5.886], [1.152, 9.764, 2.193], [11.165, 12.99, 4.118]], "Te": [[4.533, 7.093, 0.191], [4.433, 1.26, 4.644], [5.307, 5.504, 4.348], [2.042, 2.766, 0.675], [0.441, 6.362, 14.048], [11.867, 6.457, 8.387], [12.009, 10.924, 9.024], [1.015, 7.75, 5.232], [0.839, 9.873, 7.155], [1.345, 10.435, 14.205], [6.652, 14.174, 11.286], [8.746, 5.444, 5.583], [7.369, 4.37, 12.959], [6.479, 8.871, 9.382], [4.455, 12.399, 2.632], [12.725, 3.276, 14.353], [5.146, 1.623, 10.03], [11.781, 5.51, 3.966]]}}, "structure_relaxed_by_dft": {"cubic_cell_side_angstrom": 14.638, "positions_angstrom": {"As": [[13.945, 5.968, 11.805], [5.351, 2.924, 13.239], [2.524, 0.773, 7.141], [11.79, 5.134, 12.831], [2.262, 12.941, 7.519], [9.982, 12.467, 12.18], [9.823, 8.887, 7.418], [7.059, 12.086, 14.498], [8.065, 6.328, 9.794], [7.304, 10.137, 1.323], [5.635, 1.471, 2.142], [9.773, 9.781, 9.713], [6.347, 0.671, 13.789], [6.972, 11.757, 3.191], [7.685, 7.554, 7.634], [4.619, 3.425, 0.967], [14.084, 3.941, 4.102], [0.881, 1.115, 8.952], [4.86, 9.8, 1.208], [10.524, 4.409, 7.578], [2.473, 4.004, 6.859]], "Sb": [[13.326, 2.333, 7.896], [13.591, 12.637, 2.684], [3.185, 3.901, 4.234], [10.321, 10.832, 3.331], [13.123, 8.614, 0.062], [0.915, 0.832, 4.919], [9.627, 13.051, 0.146], [6.076, 6.862, 12.292], [1.848, 14.631, 0.857], [2.486, 3.88, 10.71], [3.381, 6.515, 7.274], [2.819, 0.955, 11.372], [2.521, 8.312, 13.024], [8.935, 0.675, 3.591], [6.739, 11.852, 8.081], [3.519, 10.173, 9.868], [7.181, 10.712, 12.107], [14.573, 8.625, 9.402], [14.551, 4.679, 6.66], [8.125, 0.761, 7.699], [2.855, 10.666, 4.151], [12.687, 0.508, 13.79], [13.307, 7.633, 3.419], [9.962, 0.288, 10.984], [6.521, 4.008, 6.671], [10.339, 7.356, 10.778], [6.865, 9.654, 4.899], [10.014, 3.205, 0.863], [12.623, 11.926, 11.876]], "Se": [[5.295, 5.28, 8.631], [1.108, 10.387, 11.014], [7.582, 2.798, 2.723], [3.964, 12.717, 9.291], [9.851, 13.669, 8.64], [11.002, 10.76, 0.809], [2.005, 6.856, 9.504], [12.219, 9.708, 4.662], [11.105, 1.746, 2.693], [3.402, 5.212, 12.668], [5.035, 10.546, 6.488], [0.858, 5.619, 3.101], [14.028, 0.477, 1.992], [8.795, 10.953, 6.54], [0.285, 13.416, 8.842], [4.591, 8.741, 3.396], [14.584, 3.703, 11.409], [8.083, 8.446, 13.112], [12.626, 0.531, 11.146], [8.919, 4.067, 9.332], [4.488, 10.605, 12.339], [4.064, 14.474, 13.532], [6.709, 13.815, 6.243], [11.345, 6.583, 0.03], [9.679, 1.694, 5.836], [12.465, 9.279, 12.302], [9.392, 1.397, 13.81], [0.54, 14.498, 13.202], [0.72, 12.838, 4.639], [13.153, 0.762, 5.887], [1.204, 9.674, 2.253], [11.365, 13.115, 4.017]], "Te": [[4.566, 7.321, 0.224], [4.589, 1.429, 4.574], [5.431, 5.621, 4.64], [2.084, 2.799, 0.85], [0.475, 6.518, 14.156], [11.922, 6.443, 8.557], [12.124, 10.995, 9.22], [0.918, 7.744, 5.191], [0.551, 9.935, 7.01], [1.341, 10.589, 14.513], [6.751, 14.377, 11.324], [8.835, 5.525, 5.858], [7.458, 4.53, 13.208], [6.49, 9.055, 9.538], [4.489, 12.593, 2.832], [12.879, 3.321, 14.559], [5.3, 1.627, 9.965], [11.812, 5.331, 4.213]]}}, "run_times": ["melt and quench on a learned NEP in LAMMPS, and an anneal on PET-MAD-S 1.6, 6 runs (100 atoms): 994 to 1,260 s each on 4 vCPUs (AMD EPYC).", "r²SCAN+rVV10 relaxation in VASP, 6 runs (100 atoms): 467 to 1,822 s each on 16 vCPUs (AMD EPYC, Intel Xeon).", "r²SCAN response to a field in VASP, 4 runs (100 atoms): 1,125 to 6,830 s each on 16 vCPUs (AMD EPYC, Intel Xeon).", "r²SCAN+rVV10 elastic constants in VASP, 6 runs (100 atoms): 526 to 1,027 s each on 16 vCPUs (AMD EPYC, Intel Xeon).", "HSE06 levels in VASP, 4 runs (100 atoms): 186 to 325 s each on 16 vCPUs (AMD EPYC, Intel Xeon).", "r²SCAN optical spectrum in VASP, 4 runs (100 atoms): 519 to 795 s each on 16 vCPUs (AMD EPYC).", "r²SCAN+rVV10 force constants in VASP, 3 runs (100 atoms): 493 to 1,014 s each on 16 vCPUs (AMD EPYC)."]}